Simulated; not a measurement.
{"formula": "Cs3TlV2O8", "space_group": "P-3m1", "property": "spin–orbit splittings at the band edges", "method": {"name": "r²SCAN with spin–orbit coupling", "program": "dft", "known_error": "In our tests on 11 semiconductors with no atom heavier than tellurium, r²SCAN's split-off energies were typically 5% under the measured ones (in Carrier and Wei, arXiv:cond-mat/0403409), while its gaps are usually too narrow, and its spin splittings have had only one test against measurement (Sakano et al., arXiv:1205.3005)."}, "notes": ["The bands, and so the gap, were made self-consistent with spin–orbit coupling, with no atom moved.", "The crystal has an inversion, which with time reversal keeps every level twofold, so no band's spins are split.", "Coordinates of k are in the reciprocal axes of the conventional cell.", "The remaining notes are on the crystal's structure and ground state.", "In a chromate or an alkali metal's vanadate, the gap in r²SCAN can be too wide, as four were by 15 to 23% in our tests."], "structure": {"cell": {"a": 6.071, "c": 8.265}, "sites": [["Cs", "1a", 0, 0, 0], ["Cs", "2d", "1/3", "2/3", 0.2746], ["Tl", "1b", 0, 0, 0.5], ["V", "2d", "1/3", "2/3", 0.7199], ["O", "2d", "1/3", "2/3", 0.9202], ["O", "6i", 0.1763, 0.8237, 0.6555]], "relaxed_in": "r²SCAN", "starting_structure": "a calculated one from the Alexandria database"}, "values": {"r²SCAN_gap_without_the_coupling_eV": 2.92, "r²SCAN_gap_with_the_coupling_eV": 2.93, "valence_top_at": "A", "conduction_bottom_at": "near k = (0.35, 0.31, 0)", "valence_spin_splitting_meV": 0, "valence_spin_splitting_coefficient_α_eV_Å": 0, "conduction_spin_splitting_meV": 0, "conduction_spin_splitting_coefficient_α_eV_Å": 0}, "ground_state": {"method": "r²SCAN", "program": "dft", "energy_above_hull_meV_per_atom": 22, "magnetic_order": "none"}, "notes_on_the_results": {"notes": ["Without the coupling, neither edge is a threefold level that lies clear of the other bands, so no split-off energy is given."]}, "run_times": {"this_property": ["r²SCAN+SOC single point with band energies (14 atoms, 36 k-points, with a search for the band edges over many further k-points): 6 s on 16 vCPUs (AMD EPYC)."]}}